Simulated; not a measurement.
{"formula": "Ag2ZnSiSe4", "space_group": "I-4", "property": "core-level shift in X-ray photoemission", "of": {"line": "Se 3d", "reference": "2H-NbSe₂, in space group 194"}, "method": {"name": "r²SCAN without spin–orbit coupling, with a core electron taken out of one atom in a supercell of 64 atoms, and the valence electrons relaxed (ΔSCF). Our own script subtracts the reference crystal's result", "program": "VASP 6.6.1, with our DFT code and pydefect 0.10.1 for a charged supercell's images", "known_error": "In our tests on 31 lines of mostly covalent crystals with a gap and no oxygen or halogen, it missed the measured shifts by 0.3 eV on average, usually too high, and by about 0.9 in diamond, AlN and ZnS, while in ionic oxides most shifts were about 1 eV too high."}, "notes": ["The hole leaves the supercell charged. The screening part includes a correction of +0.25 eV for its periodic images, with the electrons' permittivity of 6.8 to 7.2 that our DFT code gives in r²SCAN.", "Counted from the valence band's top, as the known error's measurements of such crystals are too, a shift tells as much of that top as of the atom's charge. Counted from the Fermi level, as most spectra are, the line would lie higher by up to that top's real distance from the conduction band. The top is r²SCAN's, whose error differs between kinds of state, so a small shift between two crystals with unlike tops may be the functional's.", "A positive shift is a higher binding energy than the reference's. The initial-state part is from the level's depth in the ground state, and the screening part is positive where the hole is screened less well than in the reference. Satellites, vibrations and surfaces are left out.", "The level's depth is from the crystal's own cell, and the screening part from two runs of the supercell with the same settings, with the hole and without. There the hole's atom is a species of its own, and the others may have softer PAW files.", "The reference was calculated at its measured structure.", "The remaining notes are on the crystal's structure and ground state.", "r²SCAN puts Cu's and Ag's filled d levels too high, so such a compound's gap is typically 0.6 to 1.1 eV too narrow, and can close."], "values": {"binding_energy_from_the_valence_band_top_eV": 53.76, "binding_energy_shift_eV": 0.66, "initial_state_part_eV": -0.04, "screening_part_eV": 0.7, "counted_from": "the valence band's top", "reference_counted_from": "the Fermi level"}, "structure": {"cell": {"a": 5.981, "c": 10.79}, "sites": [["Ag", "2a", 0, 0, 0], ["Ag", "2c", 0, 0.5, 0.25], ["Zn", "2b", 0, 0, 0.5], ["Si", "2d", 0, 0.5, 0.75], ["Se", "8g", 0.2096, 0.2645, 0.6295]], "relaxed_in": "r²SCAN", "starting_structure": "a calculated one, made by putting other elements into a structure from the Materials Project or the Crystallography Open Database and relaxing it with the learned potential PET-OMat"}, "ground_state": {"method": "r²SCAN", "program": "our DFT code", "energy_above_hull_meV_per_atom": 6, "magnetic_order": "none"}, "run_times": {"this_property": ["Our DFT code, r²SCAN DFPT permittivity and Born charges with their ground state (8 atoms, 5×5×5 k-mesh, further k-points of its own for the field's response): 24 s on 16 vCPUs (AMD EPYC).", "pydefect, image-charge correction: 2 s on 4 vCPUs (Intel Xeon).", "Its runs, timed or not, include those on its reference."]}}